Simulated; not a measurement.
{"formula": "LiZnSb", "space_group": "P6_3mc", "property": "electric field gradients and quadrupole couplings", "method": {"name": "r²SCAN", "program": "dft", "known_error": "In our tests on 74 crystals, 83 quadrupole couplings of various elements lay typically 10% from the measured ones, and within 25% four times in five, though small ones can be far off."}, "notes": ["The gradients are for atoms at rest. Vzz is the tensor's principal value of largest size. A coupling is the size of eQVzz/h, for the isotope's tabulated quadrupole moment Q (Stone, IAEA, INDC(NDS)-0833, 2021).", "Spin–orbit coupling is left out, which can move the gradients at and beside Sb. In our tests it moved some heavy elements' by next to nothing, and Bi's in Bi₂Se₃ by over half.", "The remaining notes are on the crystal's structure and ground state.", "With spin–orbit coupling a gap in r²SCAN is usually too narrow, so it needn't be nearer the real one than the gap without."], "caution": "The crystal's structure or ground state is in some doubt; see the notes after the results.", "values": {"sites": {"Li": {"Vzz_1e21_V_per_m2": 0.024, "asymmetry": 0.0, "isotope": "7Li", "quadrupole_coupling_size_MHz": 0.023, "highest_NQR_line_MHz": 0.011}, "Zn": {"Vzz_1e21_V_per_m2": 0.81, "asymmetry": 0.0, "isotope": "67Zn", "quadrupole_coupling_size_MHz": 2.4, "highest_NQR_line_MHz": 0.72}, "Sb": {"Vzz_1e21_V_per_m2": 2.51, "asymmetry": 0.0, "Vzz_axis": "along c (towards a neighbouring Zn)", "isotope": "121Sb", "quadrupole_coupling_size_MHz": 32.9, "highest_NQR_line_MHz": 9.88}}}, "structure": {"cell": {"a": 4.42, "c": 7.171}, "sites": [["Li", "2a", 0, 0, 0], ["Zn", "2b", "1/3", "2/3", 0.167], ["Sb", "2b", "1/3", "2/3", 0.7844]], "relaxed_in": "r²SCAN", "starting_structure": "a calculated one from the Materials Project"}, "ground_state": {"method": "r²SCAN", "program": "dft", "energy_above_hull_meV_per_atom": 0, "magnetic_order": "none"}, "notes_on_the_results": {"notes": ["By Löwdin's projections, Sb's p orbital along the axis of Vzz holds 1.52 electrons, and the two across it 1.56 each on average. These counts move charge from anions to cations, so they compare only between sites with like neighbours, and to about 0.03 electron. In our tests an imbalance of under 0.2 electron followed the gradient poorly.", "The remaining notes are on the crystal's structure and ground state.", "Without spin–orbit coupling, a narrow gap in r²SCAN of a compound of Sb, Te, Hg or Tl can be too wide as well as too narrow."]}, "run_times": {"this_property": ["r²SCAN single point with electric field gradients (6 atoms, 486 k-points): 7 s on 4 vCPUs (AMD EPYC).", "r²SCAN single point (6 atoms, 486 k-points): 10 s on 4 vCPUs (AMD EPYC).", "Together these used 68 vCPU-seconds."]}}